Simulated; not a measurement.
{"formula": "Ta2Ni3Ge", "space_group": "P6_3/mmc", "property": "plasma frequency and Fermi velocity", "method": {"name": "r²SCAN", "program": "The DFT code and BoltzTraP2 26.3.1", "known_error": "In our tests on 28 metals, its plasma frequencies missed the measured ones by 13% in the median and were mostly too high, most of all in the magnets Fe and FeSn, at 1.7 and 2.6 times the measured."}, "notes": ["BoltzTraP2 interpolated the bands from 120 irreducible k-points. The sums over the Fermi surface are at 300 K, without spin–orbit coupling. The plasma frequency is Drude's, unscreened. All electrons are taken to have one mean free path λ, which isn't calculated. Correlations that make electrons heavier are left out.", "These are the figures of the magnetic order that is given, and can change much with that order.", "The remaining notes are on the crystal's structure and ground state.", "r²SCAN can give a metal moments that are too large, or that the real one lacks, and can choose the wrong order."], "structure": {"cell": {"a": 4.871, "c": 7.709}, "sites": [["Ta", "4f", "1/3", "2/3", 0.0633], ["Ni", "6h", 0.8294, 0.6588, 0.25], ["Ge", "2a", 0, 0, 0]], "relaxed_in": "r²SCAN", "starting_structure": "a calculated one from the Materials Project"}, "values": {"plasma_frequency_eV": 3.2, "rms_fermi_velocity_1e5_m_per_s": 3.19, "resistivity_times_mean_free_path_1e-16_ohm_m2": 16.4, "lowest_plasma_frequency_eV": 2.8, "highest_plasma_frequency_eV": 3.89, "resistivity_times_mean_free_path_along_best_axis_1e-16_ohm_m2": 12.1, "resistivity_times_mean_free_path_along_worst_axis_1e-16_ohm_m2": 20.0, "spin_polarisation_of_current_percent": 19}, "ground_state": {"method": "r²SCAN", "program": "dft", "energy_above_hull_meV_per_atom": 27, "magnetic_order": "ferromagnetic"}, "notes_on_the_results": {"notes": ["The plasma frequency is 2.80 eV in the ab plane and 3.89 along c, with a root mean square of 3.20.", "The resistivity times λ is 20.0 × 10⁻¹⁶ Ω m² in the ab plane and 12.1 along c, with a harmonic mean of 16.4.", "The mean plasma frequency is 2.47 eV for the majority spin and 2.04 eV for the minority spin, which add in squares. In these sums the two spins have 0.24 and 0.27 states per eV and atom, with root-mean-square velocities of 3.57 and 2.81 × 10⁵ m/s. With one relaxation time, the current's spin polarisation is 19%, in favour of the majority spin."]}, "run_times": {"this_property": ["r²SCAN single point with band energies, 3 runs (12 atoms, 800 k-points, spin-polarised): from 62 s (bands at 120 k-points) to 4.0 min (bands at 320 k-points) on 4 vCPUs (Intel Xeon), summing to 7.8 min.", "BoltzTraP2, band interpolation and Boltzmann transport, 2 runs (12 atoms, 15 bands): 5 s (56 irreducible k-points) and 6 s (120 irreducible k-points) on 4 vCPUs (Intel Xeon).", "Together these used 32 vCPU-minutes."]}}